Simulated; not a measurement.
{"formula": "V9Ga2Sn", "space_group": "Pmmm", "property": "Bader charges", "method": {"name": "r²SCAN, with Bader's analysis of the density", "program": "our DFT code", "known_error": "In our tests on over 100 crystals, our DFT code's and VASP's mean charges of an element differed by 0.01 e in the median, and by about 0.3 e at most, in perchlorates, where our DFT code's match a calculation with all the electrons."}, "notes": ["Sites are numbered by element in the order of the structure's list, and are given only where an element's atoms differ by 0.05 e or more.", "A Bader charge is not an oxidation state: in a salt it's usually smaller, and in an alloy it also counts how the atoms share the space.", "Our own script averages the atoms' charges, and gives any maximum of the density on a bond between two like atoms of a non-metal or metalloid to those atoms.", "Electrons between the atoms, as in an electride, count as an atom's unless the density has a maximum there.", "The values leave out spin–orbit coupling.", "The remaining notes are on the crystal's structure and ground state.", "r²SCAN can give a metal moments that are too large, or that the real one lacks, and can choose the wrong order."], "caution": "The crystal's structure or ground state is in some doubt; see the notes after the results.", "values": {"mean_charges_e": {"V": 0.4, "Ga": -1.15, "Sn": -1.29}, "charges_of_unlike_sites_e": {"V1": 0.38, "V2": 0.38, "V3": 0.39, "V4": 0.44, "V5": 0.43, "V6": 0.38, "V7": 0.4, "Ga1": -1.12, "Ga2": -1.17, "Ga3": -1.15}, "mean_basin_volumes_Å3": {"V": 12.7, "Ga": 17.8, "Sn": 22.0}}, "structure": {"cell": {"a": 4.877, "b": 4.889, "c": 14.443}, "sites": [["V", "2i", 0.2408, 0, 0], ["V", "2n", 0, 0.2424, 0.5], ["V", "2t", 0.5, 0.5, 0.0808], ["V", "2t", 0.5, 0.5, 0.2432], ["V", "2t", 0.5, 0.5, 0.4177], ["V", "4u", 0, 0.2416, 0.1596], ["V", "4w", 0.2555, 0, 0.3322], ["Ga", "1d", 0.5, 0, 0.5], ["Ga", "1e", 0, 0.5, 0], ["Ga", "2s", 0.5, 0, 0.1654], ["Sn", "2r", 0, 0.5, 0.3301]], "relaxed_in": "r²SCAN", "starting_structure": "a calculated one from the Materials Project"}, "ground_state": {"method": "r²SCAN", "program": "our DFT code", "energy_above_hull_meV_per_atom": 46, "magnetic_order": "antiferromagnetic"}, "notes_on_the_results": {"notes": ["The remaining notes are on the crystal's structure and ground state.", "In its magnetic order, a distortion shifts atoms by up to 0.04 Å, which is averaged out in the structure that is given."]}, "run_times": {"this_property": ["Our DFT code, r²SCAN single point with Bader charges (48 atoms, 128 k-points, spin-polarised): 11 min on 16 vCPUs (Intel Xeon)."]}}